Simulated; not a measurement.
{"formula": "GaVO4", "space_group": "C2/m", "property": "point defect", "of": {"defect": "N on O's site", "site": ["O", "4i", 0.1366, 0, 0.9978]}, "method": {"name": "r²SCAN supercell at one k-point, searched from several starting structures in PBEsol, relaxed in VASP, given its energies by single points in our DFT code, corrected for its size, and set against HSE06's band edges", "program": "VASP 6.6.1 for the supercells' structures, with our DFT code for their energies, our DFT code for the band edges and the permittivity, and pydefect 0.10.1 for the correction", "known_error": "Twenty-four acceptors' levels were 0.26 eV from measured ones on average, and mostly too deep; formation energies were 0.5 eV off for Schottky and Frenkel pairs, nearly all in halides, and a like calculation of neutral oxygen vacancies was 0.8 eV off. All those tests but the oxygen vacancies' had VASP's energies for the supercells, and not our DFT code's. The cells weren't relaxed again in our DFT code, which would usually change the energies only slightly. A capture's relaxation and emission peak are more sensitive to that."}, "notes": ["Its structure at a charge of +1 isn't described here, and may differ by bonds that are broken or made. No charge more positive than +3 was calculated, though it may reach one, so a level may be missing, and the formation energy too high. Only the nearest neighbours are listed, so longer bonds may be left out. In such a compound of V, HSE06's gap may be too wide as well as too narrow, and the levels' depths err with it. The edges' error also passes into the formation energies of charged states, and of those with a shallow or localised carrier.", "The remaining notes are on the crystal's structure and ground state.", "In our tests on thirteen oxides of pentavalent V, the gap in r²SCAN was from 13% narrower than the measured one to 30% wider, and more often wider."], "caution": "Some of these results are doubtful; see the notes after them.", "structure": {"cell": {"a": 12.028, "b": 3.615, "c": 6.548, "beta": 107.58}, "sites": [["Ga", "4i", 0.1991, 0, 0.3076], ["V", "4i", 0.0996, 0, 0.7348], ["O", "4i", 0.0488, 0, 0.3491], ["O", "4i", 0.1366, 0, 0.9978], ["O", "4i", 0.2557, 0, 0.6515], ["O", "4i", 0.3712, 0, 0.3046]], "relaxed_in": "r²SCAN", "starting_structure": "a calculated one from the Alexandria database"}, "values": {"host_band_gap_eV": 3.71, "stable_charges": null, "transition_levels": [{"charges": "+3/+2", "above_valence_band_eV": null, "below_conduction_band_eV": null}, {"charges": "+2/+1", "above_valence_band_eV": null, "below_conduction_band_eV": null}, {"charges": "+1/-1", "above_valence_band_eV": null, "below_conduction_band_eV": null}], "formation_energy_with_fermi_level_at_valence_band_top_eV": {"+3": null, "+2": null, "+1": null, "0": 4.3, "-1": 5.87}, "formation_energy_with_fermi_level_in_mid_gap_eV": null, "growth_for_these_energies": {"favours_the_defect": "most", "chemical_potentials_from_elements_at_0_K_eV": {"N": -1.03, "O": -1.43}, "in_equilibrium_with": ["the phases into which the crystal would decompose, in its place", "N₂ gas at 1000 K and 1 bar", "solid Ga₂O₃ from the Materials Project", "solid GaV₃O₉ from Alexandria", "solid V₆O₁₃ from the Materials Project"]}, "unpaired_electrons": {"+3": null, "+2": null, "+1": 0, "-1": 0}, "capture_of_a_carrier": {"charge_before": 0, "captures": "electron", "zero_phonon_line_eV": 2.14, "relaxation_energy_eV": 1.04, "mean_phonon_energy_meV": 78, "huang_rhys_factor": 13.4, "classical_barrier_to_nonradiative_capture_eV": 0.29, "emission_peak_if_radiative_eV": 1.09, "emission_width_at_300_K_eV": 0.7}}, "ground_state": {"method": "r²SCAN", "program": "our DFT code", "energy_above_hull_meV_per_atom": 24, "magnetic_order": "none"}, "notes_on_the_results": {"notes": ["Charges from +3 to −1 were calculated, in a supercell of 96 atoms whose images lie 9.8 Å apart. There, at one mean-value k-point, away from Γ, VASP relaxed 17 defect structures with PBEsol, and then, with r²SCAN, the best at each charge that the defect held. A relaxation stops, often at its first step in the second functional, once it is predicted to gain under 4 meV more in the first or 8 meV in the second, and that gain is counted. One that runs out of steps may have up to 50 meV left. The size correction (after Kumagai and Oba) uses a static permittivity of 16 to 75 by axis. Of three sites it is on the one that is lowest at a charge of −1, by 0.21 and 0.23 eV in PBEsol. Its other charges were started only there, and on another site its levels may differ. Of the four sites that O has, only three were calculated.", "Aligned by the mean electrostatic potential, HSE06's valence-band top lies 0.69 eV below r²SCAN's, and its conduction-band bottom 0.50 eV above r²SCAN's, whose gap is 2.53 eV with the supercell's settings. Unless it is said below, a deep level stays put while those edges move, so its depth changes by that edge's shift.", "The formation energies and levels are from single points in our DFT code with r²SCAN, at the same k-point, on the structures that VASP relaxed: the perfect cell's and the defect's at charges of +3, +2, +1, 0 and −1. The elements' energies are our DFT code's too, as the chemical potentials are. The structures, the spins, the orbitals that decide which states count and the relaxation that follows a capture are VASP's. So are r²SCAN's own gap and band edges above, and the energy by which the perfect crystal traps a carrier, which therefore compares only roughly with the energies here.", "At a charge of −1, it has 1 V at 1.62 Å and 1 Ga at 1.90 Å, where O had 1 V at 1.64 Å and 1 Ga at 1.94 Å. At a charge of +2, with one unpaired electron and 60% of the atoms' spin on one N, it has 1 O at 1.33 Å, where O had 1 V at 1.64 Å and 1 Ga at 1.94 Å (of which 1 Ga is now 2.71 Å away and 1 V is now 1.89 Å away), and lies 1.0 Å off the site. At a charge of +3, it has 1 O at 1.23 Å, where O had 1 V at 1.64 Å and 1 Ga at 1.94 Å (of which 1 Ga is now 2.95 Å away and 1 V is now 1.97 Å away), and lies 1.2 Å off the site.", "These energies put the crystal 9 meV per atom above its competing phases of other formulas, which is within the functional's error, so it is taken as level with them, which narrows the chemical potentials' range or fixes them.", "At a charge of 0 the defect can capture an electron from the conduction-band bottom, which frees 2.14 eV. The atoms then move, by 1.4 amu^½ Å in mass-weighted distance, and give 1.04 eV to phonons, so the emission peaks at 1.09 eV. Of that relaxation, 0.30 eV is the correction for the cell's size, mostly for the ions' polarisation beyond it. The motion and its forces are only those within the cell. By the forces that set off that motion, the phonons' mean energy is 78 meV, and so the Huang–Rhys factor is 13. That makes the band 0.67 eV wide at half its height in the cold, and 0.70 eV at 300 K. The two states' parabolas cross 0.29 eV up, which is the classical barrier to capture without light. Any error in HSE06's gap passes into these energies. This capture is at the level (0/−1), 1.57 eV above the valence-band top and 2.14 eV below the conduction-band bottom. That isn't among the levels above, since the state at a charge of 0 misses being stable by 0.34 eV where it comes nearest. In that state, with one unpaired electron and 52% of the atoms' spin on one N, it has 1 V at 1.72 Å and 1 Ga at 1.95 Å, where O had 1 V at 1.64 Å and 1 Ga at 1.94 Å. Stiff modes rule the phonons' mean energy, so the Huang–Rhys factor is a lower bound. The electron is taken from its band's edge, though by this method it first traps itself in this crystal, by 0.50 eV, which would lower the zero-phonon line by as much. In our tests in GaN, this method's emission peaks were 0.15 to 0.9 eV too low.", "The closed shell at a charge of +1 came out unstable beside a stable open one, from whose structure it wasn't started. So a lower form or spin of it may have been missed, and its energy and levels aren't settled. That charge may be the lowest in mid-gap, so the energy there isn't settled.", "These numbers aren't settled, and are only for information. With the Fermi level at the valence-band top, the formation energy came out at 2.52 eV at a charge of +1.", "N₂ and O₂ are taken as no richer than at 1000 K and 1 bar, and all else is at 0 K. With the Fermi level near enough to the valence-band top its energy is below zero, so it would form until it had pushed the Fermi level back.", "With two or more holes, this defect may have a lower structure than the search found, since the atoms around it can then bond or move in more ways than were tried. So the values that this is likeliest to change aren't given, and the others are for the structures that were found.", "The remaining notes are on the crystal's structure and ground state.", "The crystal lies 24 meV per atom above another structure of this formula, one built by analogy with a form of InVO₄, in space group Cmcm."]}, "run_times": {"this_property": ["Our DFT code, r²SCAN single point (12 atoms, 80 k-points): 9 s on 4 vCPUs (Intel Xeon).", "Our DFT code, HSE06 single point with band energies (12 atoms, 80 k-points, bands at 7 k-points): 1.8 min on 16 vCPUs (Intel Xeon).", "Our DFT code, r²SCAN single point with band energies (12 atoms, 196 k-points, bands at 4 k-points): 8 s on 4 vCPUs (Intel Xeon).", "Our DFT code, r²SCAN DFPT Γ-point phonons, permittivity and Born charges with their ground state (12 atoms, 108 k-points, further k-points of its own for the field's response): 27 s on 16 vCPUs (AMD EPYC).", "pydefect, finite-size charge corrections, 20 runs: 2 to 4 s each on 4 vCPUs (AMD EPYC), summing to 52 s.", "Our DFT code, r²SCAN single point, 6 runs (96 atoms, 1 k-point): from 51 s (charged cell) to 2.5 min (spin-polarised) on 4 vCPUs (Intel Xeon), summing to 9.5 min.", "Its runs, timed or not, include those on the perfect crystal, and any on an element, but not those behind its hull of competing phases."]}}